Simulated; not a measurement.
{"formula": "BaAuGa2Sn", "space_group": "Imm2", "property": "plasma frequency and Fermi velocity", "method": {"name": "r²SCAN", "program": "The DFT code and BoltzTraP2 26.3.1", "known_error": "In our tests on 28 metals, its plasma frequencies missed the measured ones by 13% in the median and were mostly too high, most of all in the magnets Fe and FeSn, at 1.7 and 2.6 times the measured."}, "notes": ["BoltzTraP2 interpolated the bands from 1805 irreducible k-points. The sums over the Fermi surface are at 300 K, without spin–orbit coupling. The plasma frequency is Drude's, unscreened. All electrons are taken to have one mean free path λ, which isn't calculated. Correlations that make electrons heavier are left out."], "values": {"plasma_frequency_eV": 4.28, "rms_fermi_velocity_1e5_m_per_s": 6.97, "resistivity_times_mean_free_path_1e-16_ohm_m2": 20.1, "lowest_plasma_frequency_eV": 3.54, "highest_plasma_frequency_eV": 5.18, "resistivity_times_mean_free_path_along_best_axis_1e-16_ohm_m2": 13.8, "resistivity_times_mean_free_path_along_worst_axis_1e-16_ohm_m2": 31.1}, "structure": {"cell": {"a": 4.594, "b": 4.767, "c": 11.188}, "sites": [["Ba", "2a", 0, 0, 0], ["Au", "2a", 0, 0, 0.373], ["Ga", "2a", 0, 0, 0.604], ["Ga", "2b", 0, 0.5, 0.7462], ["Sn", "2b", 0, 0.5, 0.2471]], "relaxed_in": "r²SCAN", "starting_structure": "a calculated one from the Alexandria database"}, "ground_state": {"method": "r²SCAN", "program": "dft", "energy_above_hull_meV_per_atom": 11, "magnetic_order": "none"}, "notes_on_the_results": {"notes": ["The plasma frequency is 5.18 eV along a, 3.95 along b and 3.54 along c, with a root mean square of 4.28. On their own k-mesh, these sums have 0.35 states per eV and atom at the Fermi level.", "The resistivity times λ is 13.8 × 10⁻¹⁶ Ω m² along a, 22.4 along b and 31.1 along c, with a harmonic mean of 20.1.", "The remaining notes are on the crystal's structure and ground state.", "The crystal lies 11 meV per atom above another structure of this formula, one built by analogy with a form of BaAuIn₂Sn, in space group I4mm."]}, "run_times": {"this_property": ["r²SCAN single point with band energies, 2 runs (5 atoms, 432 k-points): 23 s (bands at 110 k-points) and 37 s (bands at 258 k-points) on 4 vCPUs (AMD EPYC).", "r²SCAN single point with band energies, 5 runs (5 atoms, 432 k-points): from 12 s (bands at 320 k-points) to 28 s (bands at 1,805 k-points) on 16 vCPUs (AMD EPYC), summing to 86 s.", "BoltzTraP2, band interpolation and Boltzmann transport, 4 runs (5 atoms, 4 bands): from 10 s (110 irreducible k-points) to 21 s (1,805 irreducible k-points) on 4 vCPUs (AMD EPYC), summing to 53 s.", "Together these used 30 vCPU-minutes."]}}